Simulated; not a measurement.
{"formula": "C12H12BiCl3N2", "space_group": "P-1", "property": "relaxed structure and formation energy", "method": {"name": "r²SCAN+rVV10", "program": "our DFT code", "known_error": "On molecular and organic crystals with hydrogen in our tests, none with a Hubbard U, it put 14 formation energies 0.1 eV per atom below their measured enthalpies, and made volumes 5% too small, on average. Its competing phases and elements may have used one too. Put on one zero, their energies agreed within 0.13 meV per atom in nine of ten, but about one magnetic run in fifty ended in another state."}, "notes": ["The values with spin–orbit coupling rest on a further run, with no atom moved. All the others leave it out. In our tests on six compounds, our DFT code and VASP differed by 0.01 eV per atom on average in the coupling's effect on the formation energy.", "The hull is built from a list of measured and predicted phases of these elements, in the same method. Most of those were relaxed by a learned potential and then loosely by DFT, which in a few left the potential's cell as it was.", "Without spin–orbit coupling, which lowers free atoms of Tl, Pb, Bi and Po, the cohesive energy is too high.", "The formation energy leaves out zero-point energy, which matters with so much hydrogen.", "An organic compound can lie far above the hull and still keep, since its bonds change only over high barriers.", "The groups are judged by their atoms' distances, and leave out bonds to metals.", "A label such as N1 counts that element's sites, in the structure's order.", "Our list of phases has no other structure of this formula, so none was compared.", "Without spin–orbit coupling, the gap in r²SCAN+rVV10 of a compound of Pb, Bi or Po can be far wider than the real one, as it is in PbTe and Bi₂Te₃.", "With spin–orbit coupling a gap in r²SCAN+rVV10 is usually too narrow, so it needn't be nearer the real one than the gap without."], "values": {"formation_energy_eV_per_atom": -0.203, "energy_above_hull_meV_per_atom": 177, "cohesive_energy_eV_per_atom": 4.76, "band_gap_eV": 3.51, "gap_is_direct": true, "least_direct_gap_eV": 3.51, "density_g_per_cm3": 2.29, "volume_Å3_per_atom": 12.09, "magnetic_order": "none", "formation_energy_with_spin_orbit_eV_per_atom": -0.188, "band_gap_with_spin_orbit_eV": 3.26, "least_direct_gap_with_spin_orbit_eV": 3.29, "covalent_groups_of_non_metals_per_formula_unit": {"C12H12N2": 1}, "dimensions_of_bonding": 1, "is_polar": false, "nearest_neighbours_Å": {"H–C": 1.08, "N–C": 1.34, "C–C": 1.38, "N–Bi": 2.51, "Bi–Cl": 2.56, "H–Cl": 2.84}, "neighbours": {"N1 and N2": "2 C at 1.34 Å (119° apart) and 1 Bi at 2.51 to 2.52 Å", "H1, H2, H3, H4, H5, H6, H7, H8, H9, H10, H11 and H12": "1 C at 1.08 to 1.10 Å", "C1, C3, C4 and C8": "1 H at 1.08 to 1.09 Å, 1 N at 1.34 Å and 1 C at 1.38 Å (N–C–C 122°)", "C2, C6, C7 and C12": "1 H at 1.08 Å and 2 C at 1.38 to 1.40 Å (C–C–C 120°)", "C5 and C11": "3 C at 1.39 to 1.50 Å", "C9 and C10": "2 H at 1.09 to 1.10 Å (108 to 109° apart) and 2 C at 1.50 to 1.54 Å (C–C–C 109 to 114°)", "Bi": "2 N at 2.51 and 2.52 Å and 4 Cl at 2.56 to 2.90 Å", "Cl1 and Cl3": "1 Bi at 2.56 to 2.58 Å", "Cl2": "4 H at 2.84 to 2.94 Å (bonded to other atoms) and 2 Bi at 2.88 and 2.90 Å (Bi–Cl–Bi 94°)"}, "lowest_mixture_of_other_formulas": [{"formula": "NH4Cl", "space_group": "P-43m", "share_of_atoms": 0.4, "formation_energy_eV_per_atom": -0.706, "structure_is_from": "the Materials Project"}, {"formula": "C", "share_of_atoms": 0.367}, {"formula": "CH4", "space_group": "I-43m", "share_of_atoms": 0.167, "formation_energy_eV_per_atom": -0.258, "structure_is_from": "the Materials Project"}, {"formula": "BiCl3", "space_group": "Cmc2_1", "share_of_atoms": 0.044, "formation_energy_eV_per_atom": -1.23, "structure_is_from": "our own calculations"}, {"formula": "Bi", "share_of_atoms": 0.022}], "energy_above_that_mixture_meV_per_atom": 177}, "structure": {"cell": {"a": 8.759, "b": 9.207, "c": 10.373, "alpha": 67.97, "beta": 71.17, "gamma": 75.25}, "sites": [["N", "2i", 0.1128, 0.1392, 0.2035], ["N", "2i", 0.2571, 0.2291, 0.7436], ["H", "2i", 0.0384, 0.3182, 0.0334], ["H", "2i", 0.099, 0.4305, 0.6679], ["H", "2i", 0.216, 0.5014, 0.0152], ["H", "2i", 0.199, 0.9749, 0.3743], ["H", "2i", 0.2845, 0.6164, 0.6258], ["H", "2i", 0.2834, 0.5209, 0.3575], ["H", "2i", 0.3868, 0.1384, 0.3657], ["H", "2i", 0.3695, 0.7887, 0.223], ["H", "2i", 0.4173, 0.5516, 0.0974], ["H", "2i", 0.4298, 0.0407, 0.8146], ["H", "2i", 0.4308, 0.3522, 0.406], ["H", "2i", 0.4422, 0.6217, 0.8504], ["C", "2i", 0.1172, 0.284, 0.1054], ["C", "2i", 0.2171, 0.3848, 0.0953], ["C", "2i", 0.2081, 0.0912, 0.2945], ["C", "2i", 0.2171, 0.3868, 0.6925], ["C", "2i", 0.3187, 0.3351, 0.1885], ["C", "2i", 0.3122, 0.1844, 0.2896], ["C", "2i", 0.3218, 0.4897, 0.6683], ["C", "2i", 0.4028, 0.169, 0.7733], ["C", "2i", 0.4089, 0.4653, 0.3233], ["C", "2i", 0.4324, 0.4372, 0.1803], ["C", "2i", 0.4747, 0.4288, 0.6973], ["C", "2i", 0.4862, 0.7357, 0.2481], ["Bi", "2i", 0.0706, 0.0444, 0.7756], ["Cl", "2i", 0.0321, 0.7439, 0.4371], ["Cl", "2i", 0.182, 0.823, 0.0209], ["Cl", "2i", 0.3051, 0.9013, 0.6223]], "relaxed_in": "r²SCAN+rVV10", "before_relaxation": {"source": "a measured one from the Crystallography Open Database", "space_group": "P-1", "cell": {"a": 8.84, "b": 9.136, "c": 10.508, "alpha": 68.7, "beta": 71.64, "gamma": 75.07}, "sites": [["N", "2i", 0.102, 0.1338, 0.2147], ["N", "2i", 0.2527, 0.2364, 0.7455], ["H", "2i", 0.0304, 0.3158, 0.0635], ["H", "2i", 0.1219, 0.4356, 0.6583], ["H", "2i", 0.2005, 0.4837, 0.0436], ["H", "2i", 0.2128, 0.98, 0.3551], ["H", "2i", 0.2978, 0.6058, 0.6199], ["H", "2i", 0.3004, 0.5119, 0.3533], ["H", "2i", 0.3909, 0.1351, 0.3394], ["H", "2i", 0.3994, 0.7741, 0.208], ["H", "2i", 0.4089, 0.5351, 0.1083], ["H", "2i", 0.416, 0.0661, 0.8286], ["H", "2i", 0.4336, 0.3575, 0.3921], ["H", "2i", 0.4603, 0.6204, 0.8519], ["C", "2i", 0.1028, 0.2789, 0.1231], ["C", "2i", 0.205, 0.38, 0.1099], ["C", "2i", 0.2086, 0.0848, 0.2908], ["C", "2i", 0.2207, 0.3921, 0.686], ["C", "2i", 0.312, 0.3288, 0.1933], ["C", "2i", 0.3153, 0.1774, 0.2826], ["C", "2i", 0.3256, 0.4947, 0.6625], ["C", "2i", 0.392, 0.1775, 0.7846], ["C", "2i", 0.412, 0.4605, 0.3197], ["C", "2i", 0.428, 0.4313, 0.1806], ["C", "2i", 0.4704, 0.4344, 0.7012], ["C", "2i", 0.4974, 0.7275, 0.2365], ["Bi", "2i", 0.0712, 0.0489, 0.7759], ["Cl", "2i", 0.0313, 0.7433, 0.4298], ["Cl", "2i", 0.1849, 0.8254, 0.0165], ["Cl", "2i", 0.3009, 0.9141, 0.6217]]}}, "measured": ["Measured at 100 K: a = 8.840 Å, b = 9.136 Å, c = 10.508 Å, α = 68.70°, β = 71.64° and γ = 75.07° (Sorg et al., Dalton transactions, 2020; COD 7703805). The relaxed volume is 2.0% smaller. In the measured cell, the relaxed fractional coordinates put every atom but H within 0.19 Å of its measured place, and every H within 0.30 Å. A measured place of H is often rough, above all where it was found with X-rays, which hardly see H and put it too near the atom that it is bonded to."], "notes_on_the_results": {"notes": ["DFT reaches this structure both by itself and after a learned potential has taken the relaxation's first steps. No distortion of lower symmetry was looked for, except any that an order of spins or orbitals brings, so the crystal may be unstable against one.", "Through its 2 N and 4 Cl, Bi shares an edge with 1 Bi. That count leaves out C.", "The strongest bonds, judged by their lengths, form chains, and the shortest contact between those is H–H at 2.49 Å. Between atoms other than H it is C–Cl at 3.45 Å.", "The formation energy is relative to N₂ molecules, H₂ molecules, graphite, rhombohedral Bi and Cl₂ molecules.", "No moments survive from a start with parallel spins.", "The band gap is direct, at the zone-boundary point k = (0.5, 0.5, 0). Here k is in the reciprocal axes of the conventional cell."]}, "run_times": {"relaxation_and_ground_state": ["The learned potential PET-MAD, first guess at the structure, which DFT may not use (60 atoms): 43 s on 4 vCPUs (AMD EPYC).", "Our DFT code, r²SCAN+rVV10 single point, 3 runs (60 atoms): from 12 s (12 k-points, spin-polarised) to 22 s (18 k-points, spin-polarised) on 16 vCPUs (AMD EPYC), summing to 46 s.", "Our DFT code, r²SCAN+rVV10 relaxation, 5 runs (60 atoms): from 17 s (18 k-points, 2 steps) to 38 s (12 k-points, 15 steps) on 16 vCPUs (AMD EPYC), summing to 2.6 min.", "Our DFT code, r²SCAN+rVV10 single point with band energies, 3 runs (60 atoms, 18 k-points): from 16 s (bands at 24 k-points) to 32 s (bands at 68 k-points) on 16 vCPUs (AMD EPYC), summing to 65 s.", "Our DFT code, r²SCAN+rVV10+SOC single point with band energies, 2 runs (60 atoms, 12 k-points): 40 s (bands at 14 k-points) and 40 s (with a search for the band edges over many further k-points) on 16 vCPUs (AMD EPYC).", "Together these used 95 vCPU-minutes."]}}